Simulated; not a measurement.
{"material": "amorphous Si₅₂Al₄₀Y₈ oxynitride with 7% N", "family": "silicate, aluminate and oxynitride glasses", "design": {"Al": 40, "Mg": 0, "Sr": 0, "La": 0, "Y": 8, "Sc": 0, "Ta": 0, "Ti": 0, "nitrogen": 7}, "nominal_atomic_percent": {"Si": 19.26, "Al": 14.81, "Y": 2.96, "O": 58.56, "N": 4.41}, "method": "A learned potential (a NEP fitted to r²SCAN) cooled 16 melts of about 401 atoms from 3757 K at 7 K/ps in LAMMPS. Anions were kept from pairing in the melts, and any percentage of N in the name is of the anions. The densities and neighbours are the potential's, at 300 K, over the 16 that stayed amorphous. The mean coordination counts the anions around a cation, which lie within 2.4 Å of Al, 2.1 Å of Si and 3 Å of Y, or 0.1 Å more for nitrogen. The neighbours are counted in the same way. The rest are means over small cells, which the potential quenched faster. r²SCAN in the DFT code relaxed the atoms without spin, in a cell whose volume the potential had set, and HSE06 was run on the result. A gap lies between a cell's highest filled and lowest empty levels at Γ, so tail and defect states count. The formation energy is from the elements' crystals and O₂ and N₂ molecules, with no correction. The quench is many orders of magnitude faster than any real melt's, and the glass has no hydrogen or pores, so a deposited film may be denser or lighter. This composition may crystallise, unmix or lose nitrogen when it is really melted.", "check_against_measurements": {"summary": "This method's density was compared with 56 measurements on bulk silicate, aluminate and oxynitride glasses, of which 23 were new after the potential's last refit. It was 4% low on average and 11% low at worst, in the only glass with Ta, and a change between two glasses was off by 3.7% (root mean square). Only one glass had Ti, and every one with nitrogen also had Mg, Sr, Sc, Y or La. The number density is the same quantity over the known mean mass, so it has the same errors. No deposited film was compared, and nor was any gap, formation energy or coordination number.", "properties": {"density": {"bar": "met", "least_change_taken_as_resolved": "8%"}, "number density": {"bar": "met", "least_change_taken_as_resolved": "8%"}}}, "density_g_per_cm3": {"mean": 2.767, "standard_error": 0.011}, "atoms_per_nm3": {"mean": 75.641, "standard_error": 0.3}, "mean_coordination": {"mean": 4.296, "standard_error": 0.008}, "formation_energy_ev_per_atom": {"mean": -2.885, "standard_error": 0.023}, "r2scan_gap_ev": {"mean": 3.761, "standard_error": 0.071}, "hse06_gap_ev": {"mean": 4.705, "standard_error": 0.074}, "each_glass_density_g_per_cm3": [2.673, 2.78, 2.705, 2.731, 2.746, 2.759, 2.748, 2.793, 2.769, 2.813, 2.829, 2.794, 2.728, 2.837, 2.781, 2.777], "neighbours": {"Al": {"O": {"number": 3.915, "distance_angstrom": 1.805}, "N": {"number": 0.306, "distance_angstrom": 1.877}}, "Si": {"O": {"number": 3.558, "distance_angstrom": 1.635}, "N": {"number": 0.448, "distance_angstrom": 1.716}}, "Y": {"O": {"number": 6.226, "distance_angstrom": 2.393}, "N": {"number": 0.321, "distance_angstrom": 2.523}}}, "small_cells": {"asked": 6, "relaxed": 6, "with_hse06": 6, "whose_relaxation_ended_early": 0, "with_crystalline_order": 0}, "run_times": ["a learned potential's quench at 7 K/ps in LAMMPS, 4 melts to a run, 4 runs (400 to 402 atoms): 3,884 to 4,597 s each on 4 vCPUs (AMD EPYC).", "a learned potential's quench of 6 small cells in LAMMPS (81 atoms): 253 s on 4 vCPUs (AMD EPYC).", "r²SCAN relaxation, 6 runs (81 atoms): 35 to 66 s each on 16 vCPUs (AMD EPYC).", "r²SCAN single point, 6 runs (81 atoms): 6 to 10 s each on 16 vCPUs (AMD EPYC).", "HSE06 single point, 6 runs (81 atoms): 12 to 23 s each on 16 vCPUs (AMD EPYC)."]}